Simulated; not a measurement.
{"formula": "Ba4S3", "space_group": "R-3m", "property": "magnetic moments under pressure", "method": {"name": "r²SCAN+rVV10, from cells of slightly less and more volume with the shape and atoms relaxed, at 0 K", "program": "dft", "known_error": "In our tests of r²SCAN on three strongly magnetic metals, the net moment's fall with pressure was within 12% of the measured one in two of them, but three times too small in YFe₂, and in 29 crystals whose d ln m/d ln V was 1 or more, another meta-GGA found no magnetic order in half, and typically differed by a factor of two in the rest."}, "notes": ["Its molecules, chains or layers are only weakly bound to one another, so the modulus, and any slope per GPa, is rough.", "The remaining notes are on the crystal's structure and ground state.", "r²SCAN+rVV10 can give a metal moments that are too large, or that the real one lacks, and can choose the wrong order."], "caution": "The crystal's structure or ground state is in some doubt; see the notes after the results.", "values": {"log_moment_slope_with_log_volume": -0.01, "hydrostatic_bulk_modulus_GPa": 30.4}, "structure": {"cell": {"a": 4.51, "c": 45.021}, "sites": [["Ba", "6c", 0, 0, 0.1214], ["Ba", "6c", 0, 0, 0.3736], ["S", "3a", 0, 0, 0], ["S", "6c", 0, 0, 0.2506]], "relaxed_in": "r²SCAN+rVV10", "starting_structure": "a calculated one from the Alexandria database"}, "ground_state": {"method": "r²SCAN+rVV10", "program": "dft", "energy_above_hull_meV_per_atom": 34, "magnetic_order": "ferromagnetic", "kind_of_order_is_decided_in_this_method": false}, "notes_on_the_results": {"notes": ["With 2% less and more volume (steps of 0.02 in ln V), and the shape and atoms relaxed, in the same magnetic order, the pressure changes by +0.63 and −0.58 GPa, which is a bulk modulus of 30.4 GPa. Each 1% of volume changes a by 0.33% and c by 0.35%.", "The integral of the spin density's size, which is 0.09 μB per atom, changes by +0.14% when squeezed and by +0.09% when stretched, so d ln m/d ln V is −0.01. The net moment changes by +0.010 and −0.005 μB per formula unit.", "The remaining notes are on the crystal's structure and ground state.", "The magnetic order is undecided, since no order with opposed spins was tried."]}, "run_times": {"this_property": ["r²SCAN+rVV10 relaxation in a fixed cell, 5 runs (7 atoms, 432 k-points, spin-polarised): from 12 s (1 step) to 29 s (4 steps) on 16 vCPUs, summing to 1.7 min."]}}